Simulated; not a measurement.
{"formula": "BaLaCrO4", "space_group": "I4mm", "property": "electronic permittivity and Born charges", "method": {"name": "HSE06 perturbation theory, with the ions held, on the structure from r²SCAN+U (U = 1 eV on Cr), in its magnetic order and averaged over that order's domains", "program": "dft", "known_error": "In our tests of HSE06 on 15 magnetic insulators, beside four in which it gave no value or didn't finish, the electronic permittivity was typically 6% from the measured one, and no crystal's mean error was much over 10%, except in two compounds of Eu, whose values were 20 and 51% too high."}, "notes": ["The indices and the reflectance, at normal incidence, hold well below the gap and above the vibrations, and the polarisability is by Clausius and Mossotti's relation. A single permittivity is a mean over directions, and the single index and the reflectance follow from the mean electronic permittivity. The principal indices are listed lowest first, and the birefringence is their spread.", "Tensors have x along a and y in the plane of a and b, and a Born tensor is that of the atom at its site's listed position, with a row for each direction of the field. An element's sites are numbered in the structure's order.", "The structure's stability wasn't tested in HSE06.", "The remaining notes are on the crystal's structure and ground state.", "In our tests on oxides, the gap in r²SCAN with a U missed measured ones by 0.5 eV on average, and was about as often too wide as too narrow.", "r²SCAN+U can choose the wrong magnetic order, or give one to a crystal that really has none."], "values": {"electronic_permittivity": 4.54, "refractive_index": 2.13, "principal_refractive_indices": [2.113, 2.113, 2.166], "birefringence": 0.053, "reflectance_below_the_gap": 0.13, "electronic_polarisability_Å3_per_formula_unit": 12.8, "electronic_permittivity_tensor": [[4.47, 0, 0], [0, 4.47, 0], [0, 0, 4.69]], "born_charges_e": [{"site": "Ba", "mean": 2.77, "tensor": [[2.63, 0, 0], [0, 2.63, 0], [0, 0, 3.06]]}, {"site": "La", "mean": 4.07, "tensor": [[3.96, 0, 0], [0, 3.96, 0], [0, 0, 4.31]]}, {"site": "Cr", "mean": 3.36, "tensor": [[3.51, 0, 0], [0, 3.51, 0], [0, 0, 3.06]]}, {"site": "O1", "mean": -2.63, "tensor": [[-2.08, 0, 0], [0, -2.08, 0], [0, 0, -3.74]]}, {"site": "O2", "mean": -2.51, "tensor": [[-2.26, 0, 0], [0, -2.26, 0], [0, 0, -3.03]]}, {"site": "O3", "mean": -2.53, "tensor": [[-3.55, 0, 0], [0, -2.21, 0], [0, 0, -1.83]]}]}, "structure": {"cell": {"a": 3.934, "c": 12.773}, "sites": [["Ba", "2a", 0, 0, 0], ["La", "2a", 0, 0, 0.2829], ["Cr", "2a", 0, 0, 0.645], ["O", "2a", 0, 0, 0.4738], ["O", "2a", 0, 0, 0.8008], ["O", "4b", 0, 0.5, 0.1547]], "relaxed_in": "r²SCAN+U (U = 1 eV on Cr)", "starting_structure": "a calculated one from the Alexandria database"}, "ground_state": {"method": "r²SCAN+U", "program": "dft", "energy_above_hull_meV_per_atom": 6, "magnetic_order": "antiferromagnetic"}, "run_times": {"this_property": ["HSE06 single point (14 atoms, 36 k-points, spin-polarised): 26 s on 16 vCPUs (Intel Xeon).", "HSE06 DFPT permittivity and Born charges with their ground state (14 atoms, 36 k-points, further k-points of its own for the field's response, spin-polarised): 2.9 min on 32 vCPUs (Intel Xeon).", "Together these used 98 vCPU-minutes."]}}